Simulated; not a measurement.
{"defect": "Hf in place of Ga", "place": "2.8 Å into the amorphous InGa₃Zn₂O₈ from interface 1, amorphous InGa₃Zn₂O₈ under amorphous HfO₂", "stack": "amorphous HfO₂ on amorphous InGa₃Zn₂O₈", "series": ["Hf on the Ga site of amorphous InGa₃Zn₂O₈ in a stack of amorphous HfO₂ on amorphous InGa₃Zn₂O₈, by its depth at interface 1, amorphous InGa₃Zn₂O₈ under amorphous HfO₂"], "model": "The clean cell has 260 atoms and is 11.0 × 11.0 Å in the plane. It repeats 14 Å of amorphous InGa₃Zn₂O₈ and 12 Å of amorphous HfO₂, with no vacuum. The periodic stack has 14 Å of amorphous InGa₃Zn₂O₈ and 12 Å of amorphous HfO₂, with two abrupt interfaces and no hydrogen. Both glasses were melted and quenched together, with walls to keep their cations from mixing, on the learned potential NEP89, and then annealed on the learned potential PET-MAD, while a restraint kept the layers from polarising along the normal. This one was chosen from 8 that r²SCAN relaxed, by their energies, gaps, built-in fields and odd coordinations. It was quenched as InGaZnO₄, and Ga then replaced half of the In, evenly in depth and on the sites with fewer neighbours. r²SCAN aged it by keeping whichever of 601 local disturbances lowered it, and relaxed its atoms and its period at a fixed area. The glass rearranged on that replacement, with atoms moving by up to 2.3 Å, so a site may have other neighbours than in the InGaZnO₄ stack. It is one model of many possible local structures.", "method": "Plane-wave PAW DFT in our DFT code, with waves that fade out about a cutoff of 510 eV and end at 561, the one k-point (¼, ¼, ¼) and 0.01 eV of Gaussian smearing. The meta-GGA r²SCAN and the screened hybrid HSE06 each relaxed all the atoms, at a fixed lattice. The learned potential PET-MAD, which knows no charge, relaxed 44 starts near this site and proposed 12 forms. Rough neutral single points, and then the relaxed states' orbitals, suggested which charges could be stable with the Fermi level between about 0.0 and 3.1 eV on HSE06's scale below. No charge past ±4 was tried, nor past ±2 in a cell that differs from the clean one only by an O atom or an added H. r²SCAN relaxed the likeliest forms, and some that were built by rule, with the charge +1 or 0. In each charge that it held, it also relaxed any new form among the lowest two that another learned potential found from those forms and 32 or more distortions. That search had two rounds, whose starts and forms are counted together, repeats included. The second had more and other distortions, and handed up to twice as many forms to r²SCAN. HSE06 relaxed the lowest of them and further starts, with the charge +1 or 0. Each charge's lowest state was then solved again, in every functional, with a free spin and a search for lower electronic states. A charge counts only if it stays at the defect. Its periodic images are removed by this study's own solution of Komsa and Pasquarello's model, with a Gaussian charge and a fitted dipole between layers of calculated permittivity, lined up at the far atoms. As a check, HSE06 relaxed each state again in a cell of twice the area, without that search. A layer's band edges are calculated apart, in the same functional on a k-mesh, and lined up by the potential at its inner atoms. They are the bulk material's, and lack a thin layer's confinement, though a monolayer's are those of the lone sheet. A crystal's have r²SCAN's shift from spin–orbit coupling, which nothing else has, and a glass's lie in the tails of its bands. No energy has vibrations or temperature.", "known_errors": "Against 10 measured levels of dangling bonds at Si and SiC under SiO₂, HSE06 was 0.58 eV off on average (28% of the gap). That failed our check, as it did no better between like cases than predicting no change. On Si its +1/0 levels were on average 0.31 eV too low (28%), and its 0/−1 levels 0.13 eV too high (12%). On SiC those of a C adatom over a second-layer C, which may not be the measured centre, were 2.01 eV too high (62%). Against 46 measured levels of main-group defects in bulk crystals, placed in the middle of such stacks' channels, HSE06 gave a value for 43, and was 0.13 eV off on average (7% of the gap). That missed our marks, but beat predicting no change between like cases. Against 24 measured levels of transition metals placed likewise, HSE06 was 0.18 eV off on average (13% of the gap). That passed our check. Against 9 measured levels in insulators, which are less surely assigned, HSE06 gave a value for 7, and was 0.54 eV off on average (8% of the insulator's calculated gap), mostly too low. That missed our marks, but beat predicting no change between like cases. Against 36 measured valence offsets at insulators, HSE06 was 0.73 eV off on average (36% of their size), mostly too low. That missed our marks, but beat predicting no change between like cases. HSE06's isotropic hyperfine couplings were a median of 22% from 9 measured ones. That missed our marks, but beat predicting no change between like cases. A 4×4 k-mesh moved r²SCAN's formation energies of seven defects by up to 0.03 eV (about 1%) in a stack on Si that is 12 Å wide, and a Si vacancy's by 0.18 eV (about 5%) in one of 11 Å. The search for forms had one round unless the method says two, and it can miss a lower one, above all in a glass. After one round, a harder search put some charge over 0.1 eV lower in r²SCAN in 18 of 70 random defects, by 0.55 eV on average (19% of those formation energies) and up to 1.3. After two, a third round did so in 8 of 50 others, by 0.47 eV on average (23% of those formation energies) and up to 1.0. A state with fewer than two unpaired electrons had our DFT code's light search for lower electronic states, and its standard one lowered none of 180 such states. In 139 defects, VASP's r²SCAN levels on the same structures differed by 0.02 eV on average (0.8% of the first layer's HSE06 gap).", "notes": ["In HSE06's charge +1 the stack has rebonded well beyond the defect, and an atom over 5 Å away has moved by over 1 Å. Its energy and levels include that rearrangement.", "In HSE06's charge +1 the atoms that have moved or rebonded reach nearly or right across the cell, so that form may need its own periodic images. ", "None of the other charges that were tried gave HSE06 a deep level in that range. This cell can't show a shallow level.", "In HSE06 the valence band of amorphous HfO₂ reaches into the gap of amorphous InGa₃Zn₂O₈, to 0.48 eV, so a level or a Fermi level under that lies in that band."], "conventions": "Edges, levels and orbitals count from each functional's own valence edge of amorphous InGa₃Zn₂O₈, where that layer comes nearest to the defect. A formation energy has the Fermi level there, and exchanges atoms with hcp Hf and α-Ga. A solid element has its r²SCAN structure, a dense k-mesh, and no spin unless it's Cr, Mn, Fe, Co or Ni. A hybrid's energy for a metal is a doubtful zero, as the program often warned there of an unstable state, and its search lowered Co and Ni by 0.1 to 0.3 eV an atom. Atoms keep their numbers in the clean stack. The near atoms' places count from the defect's centre, with z across the layers. Each is at its periodic image nearest that, so a bond may cross the cell's edge. An IAO charge is an atom's charge in our DFT code's intrinsic atomic orbitals.", "the_site_in_the_clean_stack_in_HSE06": {"atoms": [{"atom": "Ga12", "bonds_angstrom": ["O 1.790", "O 1.827", "O 1.855", "O 1.903"], "bond_angles_degrees": [95.0, 100.2, 104.5, 109.0, 121.6, 128.6], "iao_charge": 1.07}]}, "band_edges_eV": {"HSE06": {"amorphous InGa₃Zn₂O₈": {"valence": 0.0, "conduction": 2.86}, "amorphous HfO₂": {"valence": 0.48, "conduction": 6.03}}, "HISS": {"amorphous InGa₃Zn₂O₈": {"valence": 0.0, "conduction": 3.81}, "amorphous HfO₂": {"valence": 0.51, "conduction": 6.87}}, "TASK": {"amorphous InGa₃Zn₂O₈": {"valence": 0.0, "conduction": 2.71}, "amorphous HfO₂": {"valence": 0.34, "conduction": 5.66}}, "r²SCAN": {"amorphous InGa₃Zn₂O₈": {"valence": 0.0, "conduction": 1.71}, "amorphous HfO₂": {"valence": 0.37, "conduction": 4.81}}}, "lowest held charges as the Fermi level rises through the gap of amorphous InGa₃Zn₂O₈": {"HSE06": ["+1"], "HISS": ["+1"], "TASK": ["+1"], "r²SCAN": ["+1"]}, "charge_states": [{"charge": "+1", "formation_energy_eV": {"HSE06": -6.64, "HISS": -7.62, "r²SCAN": -5.7}, "in_HSE06": {"net_spin_moment_mu_B": 0, "atoms": [{"atom": "Hf261", "bonds_angstrom": {"O227": 1.973, "O112": 1.977, "O212": 2.042, "O197": 2.144, "O237": 2.219, "O196": 2.272}, "iao_charge": 1.57}, {"atom": "Ga2", "bonds_angstrom": {"O212": 1.816, "O78": 1.819, "O249": 1.86, "O90": 1.877}, "bond_angles_degrees": [89.5, 95.5, 103.7, 106.2, 110.1, 140.9], "iao_charge": 1.09, "iao_charge_in_the_clean_stack": 1.06}, {"atom": "O91", "bonds_angstrom": {"Hf147": 1.982, "Hf144": 2.028, "In23": 2.28}, "bond_angles_degrees": [92.2, 100.3, 142.0], "iao_charge": -0.75, "iao_charge_in_the_clean_stack": -0.76}, {"atom": "O195", "bonds_angstrom": {"Ga15": 1.927, "Hf143": 2.116, "Hf144": 2.207}, "bond_angles_degrees": [91.0, 100.4, 103.4], "iao_charge": -0.79, "iao_charge_in_the_clean_stack": -0.8}, {"atom": "Ga8", "bonds_angstrom": {"O253": 1.82, "O119": 1.834, "O112": 1.838, "O235": 1.91}, "bond_angles_degrees": [88.0, 96.6, 108.8, 110.4, 113.6, 129.3], "iao_charge": 1.09, "iao_charge_in_the_clean_stack": 1.08}, {"atom": "O211", "bonds_angstrom": {"Ga29": 1.813, "Zn47": 1.912, "In26": 2.231}, "bond_angles_degrees": [88.2, 106.3, 113.1], "iao_charge": -0.95, "iao_charge_in_the_clean_stack": -0.91}, {"atom": "Ga20", "bonds_angstrom": {"O197": 1.796, "O83": 1.83, "O82": 1.89, "O218": 1.904}, "bond_angles_degrees": [87.5, 103.8, 105.0, 110.7, 119.1, 125.5], "iao_charge": 1.05, "iao_charge_in_the_clean_stack": 1.07}, {"atom": "O112", "bonds_angstrom": {"Ga8": 1.838, "Hf261": 1.977, "Zn42": 2.051}, "bond_angles_degrees": [88.5, 131.1, 137.4], "iao_charge": -0.88, "iao_charge_in_the_clean_stack": -0.83}], "new_bonds_angstrom": {"Zn51–O113": 2.05, "Zn57–O117": 2.06, "Zn60–O213": 1.96, "O64–Hf173": 2.27, "O112–Hf261": 1.98, "O137–Hf174": 2.26, "Hf171–O255": 2.64, "Hf178–O242": 2.1, "O196–Hf261": 2.27, "O197–Hf261": 2.14, "O212–Hf261": 2.04, "O227–Hf261": 1.97, "O237–Hf261": 2.22}, "broken_bonds_angstrom": {"Ga2–O91": 2.71, "Ga2–O195": 2.64, "Ga8–O211": 3.02, "Ga20–O112": 3.12, "In23–O114": 2.96, "Ga29–O197": 2.95, "Zn51–O209": 3.36, "Zn57–O237": 2.89, "O89–Hf173": 2.85, "O137–Hf170": 2.88, "Hf161–O213": 3.06, "Hf172–O242": 3.42}, "largest_move_of_a_host_atom_angstrom": {"within 5 Å": 1.07, "beyond": 1.21}, "included_correction_for_periodic_images_eV": -0.02, "near_atoms_angstrom": {"Hf261": [0.0, 0.0, 0.0], "O227": [-1.89, 0.23, 0.5], "O112": [0.56, 0.0, -1.9], "O212": [1.55, -1.13, 0.7], "O197": [-0.43, 2.06, -0.44], "O237": [0.71, 0.88, 1.91], "O196": [-0.79, -2.12, -0.25], "O218": [2.54, 1.41, -0.27], "Ga21": [-1.75, 2.3, 0.93], "Ga20": [1.23, 2.75, -0.59], "O113": [-0.33, -1.88, 2.6], "Zn51": [-1.95, -2.3, 1.41], "In23": [0.69, -3.11, 0.98], "Hf144": [1.56, -0.81, 2.88], "Ga15": [2.41, 1.75, 1.68], "Ga8": [-0.25, -0.07, -3.55], "In26": [-3.53, 0.35, -0.73], "Ga2": [3.22, -1.68, 0.24], "Zn42": [2.31, -0.6, -2.79], "O211": [-2.66, 1.41, -2.49], "O82": [1.63, 3.44, 1.13], "O195": [3.39, 0.15, 2.12], "O249": [3.68, -0.97, -1.42], "O119": [-1.65, -1.24, -3.63], "O90": [2.53, -3.38, -0.18], "O91": [2.27, -2.68, 2.57], "O235": [1.1, -1.3, -4.09], "O83": [1.74, 3.49, -2.18], "Ga29": [-2.63, 3.17, -2.05], "O253": [0.0, 1.5, -4.44], "O78": [4.76, -2.29, 0.98], "Zn47": [-4.22, 0.92, -3.48], "Hf143": [4.35, 0.65, 3.95], "Hf147": [2.4, -4.47, 3.42]}}, "higher_forms_without_the_electronic_search": {"HSE06": [{"eV_higher": 0.15, "net_spin_moment_mu_B": 0, "new_bonds_angstrom": {"Zn57–O117": 2.08, "Zn58–O90": 2.17, "Zn60–O213": 2.14, "O73–Hf164": 2.56, "O112–Hf261": 1.98, "Hf178–O242": 2.37, "O196–Hf261": 2.26, "O197–Hf261": 2.18, "O212–Hf261": 2.04, "O227–Hf261": 1.96, "O237–Hf261": 2.24}, "broken_bonds_angstrom": {"Ga2–O195": 2.78, "Ga8–O211": 3.01, "Ga20–O112": 3.11, "Ga29–O197": 3.0, "Zn57–O237": 2.82, "Zn60–O109": 2.36}}], "r²SCAN": [{"eV_higher": 0.09, "net_spin_moment_mu_B": 0, "new_bonds_angstrom": {"Zn57–O117": 2.08, "Zn58–O90": 2.16, "Zn60–O213": 2.18, "O73–Hf164": 2.53, "O112–Hf261": 1.98, "Hf178–O242": 2.36, "O196–Hf261": 2.27, "O197–Hf261": 2.2, "O212–Hf261": 2.03, "O227–Hf261": 1.97, "O237–Hf261": 2.25}, "broken_bonds_angstrom": {"Ga2–O195": 2.74, "Ga8–O211": 2.96, "Ga20–O112": 3.13, "In28–O90": 2.85, "Ga29–O197": 2.92, "Zn57–O237": 2.81, "Zn60–O109": 2.31}}, {"eV_higher": 0.17, "net_spin_moment_mu_B": 0, "new_bonds_angstrom": {"Zn57–O117": 2.1, "O73–Hf164": 2.57, "O112–Hf261": 2.0, "Hf178–O242": 2.42, "O196–Hf261": 2.04, "O212–Hf261": 2.02, "O227–Hf261": 1.94, "O237–Hf261": 2.12}, "broken_bonds_angstrom": {"Ga2–O91": 2.64, "Ga2–O195": 2.67, "Zn42–O112": 2.87, "Zn57–O237": 2.8}}, {"eV_higher": 0.21, "net_spin_moment_mu_B": 0, "new_bonds_angstrom": {"O112–Hf261": 2.15, "O113–Hf261": 2.29, "O136–Hf147": 2.59, "O196–Hf261": 2.02, "O212–Hf261": 2.04, "O227–Hf261": 1.94, "O237–Hf261": 2.18}, "broken_bonds_angstrom": {"Ga2–O91": 3.16, "Ga2–O195": 2.83, "Zn42–O112": 2.93, "Zn57–O237": 2.34}}, {"eV_higher": 0.3, "net_spin_moment_mu_B": 0, "new_bonds_angstrom": {"Ga20–O79": 2.18, "Zn51–O95": 2.26, "Zn57–O117": 2.12, "Zn58–O90": 2.13, "Zn60–O213": 2.27, "O73–Hf164": 2.51, "O112–Hf261": 1.96, "Hf171–O255": 2.63, "Hf178–O242": 2.35, "O196–Hf261": 2.51, "O197–Hf261": 2.57, "O212–Hf261": 2.0, "O218–Hf261": 2.18, "O227–Hf261": 1.97, "O237–Hf261": 2.32}, "broken_bonds_angstrom": {"Ga2–O195": 2.57, "Ga3–O249": 2.85, "Ga5–O218": 2.82, "Ga8–O211": 2.96, "Ga14–O115": 2.5, "Ga20–O112": 3.42, "In23–O90": 2.74, "Zn57–O237": 2.57}}]}}], "to_add_to_HSE06's_formation_energies_eV": {"with Hf from amorphous HfO₂ that is in equilibrium with the element O": 10.39}, "charges_tried_and_not_held": {"HSE06": {"0": "an electron lay in the stack's own empty states, wholly or in part"}, "r²SCAN": {"0": "an electron lay in the stack's own empty states, wholly or in part"}}, "agreement_of_the_functionals": {"formation_energies_of_one_sign": "1 of 1"}, "run_times": ["r²SCAN relaxation in our DFT code, 13 runs (260 atoms): 206 to 951 s each on 16 vCPUs (AMD EPYC, Intel Xeon).", "search of the defect's forms with the learned potential PET-MAD, 2 runs (260 atoms): 284 to 386 s each on 16 vCPUs (AMD EPYC, Intel Xeon).", "r²SCAN single point with a search for lower states in our DFT code, 3 runs (260 atoms): 201 to 295 s each on 32 vCPUs (AMD EPYC, Intel Xeon).", "r²SCAN rough single points on the proposed forms in our DFT code, 4 runs (260 atoms): 107 to 152 s each on 16 vCPUs (AMD EPYC, Intel Xeon).", "relaxations with a learned potential, and not DFT, 2 runs (260 atoms): 8 to 16 s each on one shared H100.", "HSE06 relaxation in our DFT code (260 atoms): 405 s on 32 vCPUs (AMD EPYC).", "HSE06 single point with a search for lower states in our DFT code (260 atoms): 1,134 s on 32 vCPUs (AMD EPYC).", "HSE06 relaxation in our DFT code, 4 runs (260 to 520 atoms): 25 to 55 s each on one H200.", "HSE06 single point with a search for lower states in our DFT code (260 atoms): 61 s on one H200.", "HISS single point with a search for lower states in our DFT code (260 atoms): 82 s on one H200.", "HISS single point with a search for lower states in our DFT code (260 atoms): 1,857 s on 32 vCPUs (Intel Xeon).", "TASK single point with a search for lower states in our DFT code, 2 runs (260 atoms): 219 to 258 s each on 32 vCPUs (AMD EPYC, Intel Xeon).", "HSE06 relaxation in our DFT code (520 atoms): 1,385 s on 60 vCPUs (AMD EPYC)."]}